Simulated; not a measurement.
{"formula": "Sr2RhZn3", "space_group": "Pmm2", "property": "Bader charges", "method": {"name": "r²SCAN, with Bader's analysis of the density", "program": "our DFT code", "known_error": "In our tests on over 100 crystals, our DFT code's and VASP's mean charges of an element differed by 0.01 e in the median, and by about 0.3 e at most, in perchlorates, where our DFT code's match a calculation with all the electrons."}, "notes": ["Sites are numbered by element in the order of the structure's list, and are given only where an element's atoms differ by 0.05 e or more.", "A Bader charge is not an oxidation state: in a salt it's usually smaller, and in an alloy it also counts how the atoms share the space.", "Our own script averages the atoms' charges, and gives any maximum of the density on a bond between two like atoms of a non-metal or metalloid to those atoms.", "Electrons between the atoms, as in an electride, count as an atom's unless the density has a maximum there."], "structure": {"cell": {"a": 4.409, "b": 4.314, "c": 7.618}, "sites": [["Sr", "1a", 0, 0, 0], ["Sr", "1b", 0, 0.5, 0.4644], ["Rh", "1c", 0.5, 0, 0.3127], ["Zn", "1c", 0.5, 0, 0.6371], ["Zn", "1d", 0.5, 0.5, 0.1517], ["Zn", "1d", 0.5, 0.5, 0.8146]], "relaxed_in": "r²SCAN", "starting_structure": "a calculated one from the Alexandria database"}, "values": {"mean_charges_e": {"Sr": 1.35, "Rh": -1.28, "Zn": -0.47}, "charges_of_unlike_sites_e": {"Zn1": -0.41, "Zn2": -0.39, "Zn3": -0.63}, "mean_basin_volumes_Å3": {"Sr": 20.3, "Rh": 29.5, "Zn": 24.9}}, "ground_state": {"method": "r²SCAN", "program": "our DFT code", "energy_above_hull_meV_per_atom": 38, "magnetic_order": "none"}, "run_times": {"this_property": ["Our DFT code, r²SCAN single point with Bader charges (6 atoms, 630 k-points): 32 s on 4 vCPUs (AMD EPYC)."]}}